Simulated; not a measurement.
{"formula": "Fe5NiRh2", "space_group": "I4/mmm", "property": "optical response and colour of a metal", "method": {"name": "r²SCAN", "program": "dft", "known_error": "In our tests on 21 metals, its reflectance near 633 nm missed the measured one by 4 percentage points in the median, but by 19 to 28 in copper, TiN and AuAl₂, and in an earlier test by 38 in VN."}, "notes": ["The spectrum is that of independent particles, without local fields or spin–orbit coupling. The free electrons' damping isn't calculated, but taken as 0.1 eV. The transitions between bands are smeared by 0.1 eV, and their lifetimes, which would smooth peaks and dips, are left out.", "A reflectance is a flat surface's at normal incidence, and the colour is that of its mirror reflection in daylight. They and ε are means over polarisations. The film is free-standing and has that mean ε, and the sunlight is AM1.5G. The sphere is far smaller than the wavelength, and a value for a range is a mean over photon energy. The dip is the lowest clear local minimum from 390 to 750 nm, and its place is only rough.", "These are the figures of the magnetic order that is given, and can change much with that order. The plasma energy and colour can be far off if the moments are false.", "The lowest plasmon is taken as the first energy at which ε₁ rises through zero with an ε₂ under 2, or under 5 if that zero is sharp.", "The remaining notes are on the crystal's structure and ground state.", "r²SCAN puts the magnetic metals Cr, Fe and Co too low in energy beside many of their compounds, so one that has been made can seem unstable, most of all where that element is among its competing phases.", "r²SCAN can give a metal moments that are too large, or that the real one lacks, and can choose the wrong order."], "caution": "The crystal's structure or ground state is in some doubt; see the notes after the results.", "values": {"unscreened_plasma_energy_of_free_electrons_eV": 4.91, "least_unscreened_plasma_energy_over_polarisations_eV": 4.83, "polarisation_of_plasmon_and_onset": "none, as they are those of the mean ε", "lowest_plasmon_eV": null, "interband_onset_eV": null, "reflectance_percent": {"450 nm": 58, "550 nm": 55, "633 nm": 53, "650 nm": 54}, "permittivity_at_633_nm": {"ε1": 1.7, "ε2": 21}, "dip_in_reflectance": {"wavelength_nm": 620, "reflectance_percent": 53}, "interband_ε2": {"0.5 eV": 54, "0.75 eV": 36, "1 eV": 41, "1.25 eV": 36, "1.5 eV": 27, "2 eV": 21, "3 eV": 20, "5 eV": 6.3}, "colour_CIELAB": {"L*": 79, "a*": -1, "b*": -2, "C*": 2}, "sunlight_absorbed_by_an_opaque_piece_percent": 38, "daylight_through_a_10_nm_film_percent": 19, "width_of_hyperbolic_range_eV": 0.0, "absorption_of_a_small_sphere_in_water_um2_per_um3": {"400 to 700 nm": 12, "700 to 1350 nm": 4.7}, "mean_interband_ε2_from_800_to_2500_nm": 37}, "structure": {"cell": {"a": 4.145, "c": 11.661}, "sites": [["Fe", "2a", 0, 0, 0], ["Fe", "8g", 0, 0.5, 0.1191], ["Ni", "2b", 0, 0, 0.5], ["Rh", "4e", 0, 0, 0.2514]], "relaxed_in": "r²SCAN", "starting_structure": "a calculated one from the Alexandria database"}, "ground_state": {"method": "r²SCAN", "program": "dft", "energy_above_hull_meV_per_atom": 39, "magnetic_order": "ferromagnetic"}, "notes_on_the_results": {"notes": ["The free electrons' plasma energy is 4.91 eV (4.8 across c and 5.0 along c). The mean ε₁ first rises through zero at 1.86 eV, but with an ε₂ of 21 that is too damped to count as a plasmon. The mean ε has no plasmon up to 24 eV.", "The mean ε₂ of the transitions between bands is already over 1 at 0.3 eV, the lowest energy that is looked at, so no onset is given.", "At 633 nm, depending on the polarisation, it reflects 53% across c and 55% along c, a contrast of 2 points.", "The absorption of a small sphere of it in water has no strong, clear peak between 0.5 and 5 eV, but rises to 83 μm² per μm³ by 5 eV. The sphere's plasmon needs ε₁ near −3.5 and a small ε₂.", "From 1.72 eV to 1.87 eV, ε₁ is negative for one polarisation and positive for another, and that is the widest of several such stretches. But to count as hyperbolic it has to be larger in size than ε₂ in both, and no such range is 0.05 eV wide. Within that stretch it comes nearest at 1.84 eV, where ε is −1.3 + 20i across c and 1.1 + 23i along c.", "The remaining notes are on the crystal's structure and ground state.", "The ground state leaves out spin–orbit coupling, which is strong on Rh, and can change or remove the moments, and with them the order and any gap."]}, "run_times": {"this_property": ["r²SCAN single point with independent-particle optics (8 atoms, 864 k-points, 151 bands, k·p interpolation between the k-points, spin-polarised): 6.5 min on 4 vCPUs (AMD EPYC)."]}}